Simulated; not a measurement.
{"formula": "Ba2SiS4", "space_group": "P2_1/c", "property": "band gap", "method": {"name": "HSE06, without phonons or spin–orbit coupling, but for the values that name the coupling", "program": "dft", "known_error": "In our tests on crystals other than halides to which it gave 4 to 6 eV, HSE06 missed 14 measured band gaps by 0.4 eV on average, nearly always too narrow, and 28 edges of absorption by as much, either way."}, "notes": ["HSE06's band edges were sought on its k-mesh, at points where the ground state's bands lie at or near their edges, and where its own levels pointed to a narrower gap. So a place that symmetry doesn't fix is usually taken from those bands, and is only rough.", "Coordinates of k are in the reciprocal axes of the conventional cell."], "caution": "The crystal's structure or ground state is in some doubt; see the notes after the results.", "values": {"band_gap_eV": 4.02, "gap_type": "indirect", "valence_top_at": "near k = (0.13, 0.17, −0.42)", "conduction_bottom_at": "zone-boundary point k = (0.5, 0, 0)", "least_direct_gap_eV": 4.14, "least_direct_gap_at": "zone-boundary point k = (0.5, 0, 0)", "band_gap_with_spin_orbit_eV": 4.01}, "structure": {"cell": {"a": 8.234, "b": 8.378, "c": 11.785, "beta": 113.74}, "sites": [["Ba", "4e", 0.0418, 0.1911, 0.3488], ["Ba", "4e", 0.4142, 0.1209, 0.1622], ["Si", "4e", 0.2975, 0.6915, 0.9913], ["S", "4e", 0.1, 0.6294, 0.4538], ["S", "4e", 0.2537, 0.504, 0.0996], ["S", "4e", 0.2757, 0.6066, 0.8163], ["S", "4e", 0.449, 0.2, 0.9086]], "relaxed_in": "r²SCAN+rVV10", "starting_structure": "a guess, made by putting other elements into another crystal's structure, and relaxing or resizing it with learned potentials"}, "ground_state": {"method": "r²SCAN+rVV10", "program": "dft", "energy_above_hull_meV_per_atom": 29, "band_gap_eV": 3.36, "magnetic_order": "none"}, "notes_on_the_results": {"notes": ["The gap with spin–orbit coupling is HSE06's, less the 0.01 eV that the coupling takes from the gap in r²SCAN on this structure.", "The remaining notes are on the crystal's structure and ground state.", "The crystal lies 29 meV per atom above another structure of this formula, one built by analogy with a form of Sr₂SiS₄, in space group P2_1/m.", "Another structure of this formula, one from the Materials Project in space group Pnma, lies 26 meV per atom below the crystal."]}, "run_times": {"this_property": ["HSE06 single point with band energies (28 atoms, 12 k-points, bands at 7 k-points): 28 s on 32 vCPUs (AMD EPYC).", "r²SCAN single point (28 atoms, 18 k-points): 17 s on 4 vCPUs (AMD EPYC).", "r²SCAN single point (28 atoms, 60 k-points): 14 s on 16 vCPUs (AMD EPYC).", "r²SCAN single point with band energies, 4 runs (28 atoms, 18 k-points): from 9 s (bands at 10 k-points) to 25 s (bands at 64 k-points) on 16 vCPUs (AMD EPYC), summing to 59 s.", "r²SCAN+SOC single point with band energies (28 atoms, 18 k-points, with a search for the band edges over many further k-points): 40 s on 16 vCPUs (AMD EPYC).", "Together these used 46 vCPU-minutes.", "Of these, the runs added for a study of the band edges with spin–orbit coupling (methods run: r²SCAN, r²SCAN+SOC) used 31 vCPU-minutes.", "A calculation may also rest on runs that weren't added for it."]}}